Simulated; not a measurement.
{"formula": "BiMn7O12", "space_group": "Cm", "property": "band gap", "method": {"name": "HSE06, without phonons or spin–orbit coupling", "program": "dft", "known_error": "In our tests on 44 magnetic insulators of 3d metals, HSE06 missed the measured gap, mostly an edge of absorption, by 0.7 eV on average, and was usually too wide."}, "notes": ["Those differ slightly, which adds to the error of any difference between the runs, and can by itself fail a check.", "The least direct gap is taken within one spin.", "Spin–orbit coupling, which is left out, may narrow or close this gap.", "In our tests on 266 insulators with bismuth, it took 0.45 eV off the gap in the median, and up to 1.7.", "HSE06's band edges were sought on its k-mesh, at points where the ground state's bands lie at or near their edges, and where its own levels pointed to a narrower gap. So a place that symmetry doesn't fix is usually taken from those bands, and is only rough.", "HSE06 can hold up moments and open a false gap in a compound that is really a metal, as many with one d electron or a mixed valence are.", "HSE06 with spin–orbit coupling isn't set up here for magnets.", "Coordinates of k are in the reciprocal axes of the conventional cell.", "The remaining notes are on the crystal's structure and ground state.", "r²SCAN+U can choose the wrong magnetic order, or give one to a crystal that really has none."], "caution": "The crystal's structure or ground state is in some doubt; see the notes after the results.", "structure": {"cell": {"a": 10.579, "b": 7.436, "c": 7.509, "beta": 134.6}, "sites": [["Bi", "2a", -0.0001, 0, -0.0006], ["Mn", "2a", 0.0282, 0, 0.5034], ["Mn", "2a", 0.5295, 0, 0.0098], ["Mn", "2a", 0.5355, 0, 0.5174], ["Mn", "4b", 0.2769, 0.2421, 0.0112], ["Mn", "4b", 0.2831, 0.2492, 0.508], ["O", "2a", 0.201, 0, 0.8634], ["O", "2a", 0.2066, 0, 0.4933], ["O", "2a", 0.8466, 0, 0.5055], ["O", "2a", 0.8584, 0, 0.136], ["O", "4b", 0.0188, 0.3085, 0.1734], ["O", "4b", 0.0404, 0.3113, 0.8451], ["O", "4b", 0.2288, 0.3269, 0.6998], ["O", "4b", 0.3525, 0.1796, 0.3385]], "relaxed_in": "r²SCAN+U (U = 1.7 eV on Mn)", "starting_structure": "a calculated one from the Materials Project"}, "values": {"band_gap_eV": 0.54, "gap_type": "indirect", "valence_top_at": "near k = (0.78, 0, −0.82)", "conduction_bottom_at": "Γ", "least_direct_gap_eV": 1.05, "least_direct_gap_at": "near k = (0.62, 0, −0.14)", "band_gap_with_spin_orbit_eV": null, "sizes_of_the_largest_moments_within_atomic_spheres_μB": {"Mn": 3.41}}, "ground_state": {"method": "r²SCAN+U", "program": "dft", "energy_above_hull_meV_per_atom": 32, "band_gap_eV": 0.0, "band_gap_with_spin_orbit_eV": 0.0, "magnetic_order": "ferromagnetic", "kind_of_order_is_decided_in_this_method": false}, "notes_on_the_results": {"notes": ["Both edges belong to the majority spin.", "The structure was relaxed as a metal's, since r²SCAN+U leaves it no gap.", "The remaining notes are on the crystal's structure and ground state.", "The crystal comes out as a metal with its U, which suits insulators: a U favours moments, and an order of charges or orbitals that would open a gap can be missed."]}, "run_times": {"this_property": ["HSE06 single point with band energies, 3 runs (20 atoms, 80 k-points, spin-polarised): from 2.8 min (bands at 10 k-points) to 4.2 min (bands at 15 k-points) on 16 vCPUs (AMD EPYC), summing to 10 min.", "PBEsol+U single point, 2 runs (20 atoms, 16 k-points, spin-polarised): 13 s each on 4 vCPUs (AMD EPYC).", "PBEsol+U search for the lowest filling of the orbitals (20 atoms, 16 k-points, spin-polarised, light settings): 26 s on 4 vCPUs (AMD EPYC).", "HSE06 single point with band energies (20 atoms, 80 k-points, bands at 5 k-points, spin-polarised): 5.8 min on 16 vCPUs (AMD EPYC).", "Together these used 4.3 vCPU-hours."]}}